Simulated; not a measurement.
{"formula": "Hf2TiRh", "space_group": "P4/mmm", "property": "Bader charges", "method": {"name": "r²SCAN, with Bader's analysis of the density", "program": "our DFT code", "known_error": "In our tests on over 100 crystals, our DFT code's and VASP's mean charges of an element differed by 0.01 e in the median, and by about 0.3 e at most, in perchlorates, where our DFT code's match a calculation with all the electrons."}, "notes": ["A Bader charge is not an oxidation state: in a salt it's usually smaller, and in an alloy it also counts how the atoms share the space.", "Our own script averages the atoms' charges, and gives any maximum of the density on a bond between two like atoms of a non-metal or metalloid to those atoms.", "Electrons between the atoms, as in an electride, count as an atom's unless the density has a maximum there.", "The values leave out spin–orbit coupling.", "The remaining notes are on the crystal's structure and ground state.", "r²SCAN can give a metal moments that are too large, or that the real one lacks, and can choose the wrong order."], "structure": {"cell": {"a": 4.683, "c": 3.337}, "sites": [["Hf", "2e", 0, 0.5, 0.5], ["Ti", "1a", 0, 0, 0], ["Rh", "1c", 0.5, 0.5, 0]], "relaxed_in": "r²SCAN", "starting_structure": "a calculated one from the Alexandria database"}, "values": {"mean_charges_e": {"Hf": 0.85, "Ti": 0.47, "Rh": -2.17}, "mean_basin_volumes_Å3": {"Hf": 17.1, "Ti": 13.9, "Rh": 25.1}}, "ground_state": {"method": "r²SCAN", "program": "our DFT code", "energy_above_hull_meV_per_atom": 45, "magnetic_order": "antiferromagnetic"}, "run_times": {"this_property": ["Our DFT code, r²SCAN single point with Bader charges (8 atoms, 640 k-points, spin-polarised): 84 s on 4 vCPUs (Intel Xeon)."]}}